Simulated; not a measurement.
{"formula": "NiS2", "space_group": "P2_1/c", "property": "band gap", "method": {"name": "HSE06, without phonons or spin–orbit coupling, but for the values that name the coupling", "program": "dft", "known_error": "In our tests on eight compounds of Cr, Fe, Co or Ni without moments, HSE06's gap was always wider than the measured one, by 0.5 to 2.3 eV, about as much as it lay above plain r²SCAN's."}, "notes": ["HSE06's band edges were sought on its k-mesh, at points where the ground state's bands lie at or near their edges, and where its own levels pointed to a narrower gap. So a place that symmetry doesn't fix is usually taken from those bands, and is only rough.", "The change that spin–orbit coupling makes to the gap is from HSE06 made self-consistent with it.", "Coordinates of k are in the reciprocal axes of the conventional cell."], "caution": "The crystal's structure or ground state is in some doubt; see the notes after the results.", "structure": {"cell": {"a": 3.913, "b": 5.227, "c": 5.32, "beta": 114.83}, "sites": [["Ni", "2a", 0, 0, 0], ["S", "4e", 0.1593, 0.1171, 0.6713]], "relaxed_in": "r²SCAN+rVV10", "starting_structure": "a calculated one from the Alexandria database"}, "values": {"band_gap_eV": 1.39, "gap_type": "indirect", "valence_top_at": "Γ", "conduction_bottom_at": "near k = (0.18, 0.43, −0.53)", "least_direct_gap_eV": 1.76, "least_direct_gap_at": "near k = (0, 0.25, 0)", "band_gap_with_spin_orbit_eV": 1.39, "least_direct_gap_with_spin_orbit_eV": 1.76}, "measured": ["Measured on NiS2 (vaesite, Pa-3): band gap 0.27 eV (300 K, approximate value).", "Measured on NiS2 (vaesite, Pa-3): band gap 0.3 eV (300 K, approximate value)."], "ground_state": {"method": "r²SCAN+rVV10", "program": "dft", "energy_above_hull_meV_per_atom": 109, "band_gap_eV": 0.0, "magnetic_order": "none"}, "notes_on_the_results": {"notes": ["The structure was relaxed as a metal's, since r²SCAN+rVV10 leaves it no gap.", "The remaining notes are on the crystal's structure and ground state.", "The crystal lies 109 meV per atom above another structure of this formula, a measured one (COD 9008392) in space group Pa-3.", "The ground state's bands, in r²SCAN+rVV10, touch or overlap only slightly, and that functional can close a real gap."]}, "run_times": {"this_property": ["HSE06 single point with band energies, 2 runs (6 atoms, 160 k-points): 12 s (bands at 1 k-point) and 20 s (bands at 9 k-points) on 16 vCPUs (AMD EPYC).", "r²SCAN+SOC single point with band energies (6 atoms, 120 k-points, with a search for the band edges over many further k-points): 7 s on 16 vCPUs (AMD EPYC).", "HSE06+SOC single point with band energies, 2 runs (6 atoms, 160 k-points, bands at 1 k-point): 63 to 74 s each on 16 vCPUs (AMD EPYC).", "r²SCAN single point, 2 runs (6 atoms): 6 s (90 k-points) and 12 s (384 k-points) on 4 vCPUs (AMD EPYC).", "r²SCAN single point with band energies (6 atoms, 240 k-points, bands at 364 k-points): 7 s on 16 vCPUs (AMD EPYC).", "r²SCAN single point with band energies, 2 runs (6 atoms, 240 k-points): 8 s (bands at 28 k-points) and 9 s (bands at 8 k-points) on 4 vCPUs (AMD EPYC).", "Together these used 51 vCPU-minutes."]}}